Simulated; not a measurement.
{"formula": "Ba5MgIn2", "space_group": "I4/mcm", "property": "Bader charges", "method": {"name": "r²SCAN, with Bader's analysis of the density", "program": "our DFT code", "known_error": "In our tests on over 100 crystals, our DFT code's and VASP's mean charges of an element differed by 0.01 e in the median, and by about 0.3 e at most, in perchlorates, where our DFT code's match a calculation with all the electrons."}, "notes": ["Sites are numbered by element in the order of the structure's list, and are given only where an element's atoms differ by 0.05 e or more.", "A Bader charge is not an oxidation state: in a salt it's usually smaller, and in an alloy it also counts how the atoms share the space.", "Our own script averages the atoms' charges, and gives any maximum of the density on a bond between two like atoms of a non-metal or metalloid to those atoms.", "Electrons between the atoms, as in an electride, count as an atom's unless the density has a maximum there."], "caution": "The crystal's structure or ground state is in some doubt; see the notes after the results.", "structure": {"cell": {"a": 9.592, "c": 16.682}, "sites": [["Ba", "4c", 0, 0, 0], ["Ba", "16l", 0.1719, 0.6719, 0.1378], ["Mg", "4a", 0, 0, 0.25], ["In", "8h", 0.3843, 0.8843, 0]], "relaxed_in": "r²SCAN", "starting_structure": "a calculated one from the Alexandria database"}, "values": {"mean_charges_e": {"Ba": 0.97, "Mg": -1.52, "In": -1.67}, "charges_of_unlike_sites_e": {"Ba1": 0.99, "Ba2": 0.97}, "mean_basin_volumes_Å3": {"Ba": 40.1, "Mg": 70.5, "In": 56.3}}, "ground_state": {"method": "r²SCAN", "program": "our DFT code", "energy_above_hull_meV_per_atom": 53, "magnetic_order": "antiferromagnetic", "kind_of_order_is_decided_in_this_method": false}, "notes_on_the_results": {"notes": ["The remaining notes are on the crystal's structure and ground state.", "The magnetic order is undecided, since the lowest states are too close to rank with confidence. DFT often gives a metal weak moments that the real one lacks, so this one's may not be real.", "In its magnetic order, a distortion strains the crystal by up to 0.9% and shifts atoms by up to 0.05 Å, which is averaged out in the structure that is given."]}, "run_times": {"this_property": ["Our DFT code, r²SCAN single point with Bader charges, with its SCF unconverged (32 atoms, 64 k-points, spin-polarised): 14 min on 16 vCPUs (AMD EPYC).", "Our DFT code, r²SCAN single point with Bader charges (32 atoms, 64 k-points, spin-polarised): 23 min on 32 vCPUs (AMD EPYC).", "Together these used 16 vCPU-hours."]}}